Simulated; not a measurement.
{"formula": "NdBi3O4Br4", "space_group": "Amm2", "property": "refractive index and optical absorption", "method": {"name": "r²SCAN+rVV10 by independent particles, moved to HSE06's gap, without excitons, local fields, phonons or spin–orbit coupling", "program": "Our DFT code (and our DFT code for the ground state's spin–orbit coupling)", "known_error": "We have no test with 4f electrons held in the core, and in our tests on 54 other crystals with direct gaps over 1.2 eV, it missed the refractive index measured below the gap by 3% on average."}, "notes": ["Local fields would lower the index and the absorption most for light polarised perpendicular to its layers. In our tests on four layered semiconductors, that index less the one within the layers was 0.2 to 0.6 too high, so a large birefringence may be half the real one, and a small one many times too small or of the wrong sign. If p, d or f levels of Bi form a band edge, spin–orbit coupling mixes them, which can brighten a weak or forbidden transition, though not one that parity forbids, and can shrink the spread between polarisations. The 4f electrons of Nd are held in the core, so every transition from or to them is missing, and the real crystal can absorb light below these onsets.", "The onsets share the error of HSE06's gap. In our tests on 56 compounds of Tl, Pb or Bi, HSE06 without spin–orbit coupling missed the measured gap by 0.5 eV on average, and was usually too wide.", "Coordinates of k are in the reciprocal axes of the conventional cell.", "The remaining notes are on the crystal's structure and ground state.", "Nd is calculated as trivalent, with its 4f electrons held in the core, so their moment and levels are left out. Its PAW file is pslibrary's, regenerated with an added f projector that was set by agreement with VASP.", "The gap in r²SCAN+rVV10 is usually too narrow, but the 4f levels that are left out, above all Pr's and Tb's, can really lie inside a wide gap, and make the real one narrower still.", "With spin–orbit coupling a gap in r²SCAN+rVV10 is usually too narrow, so it needn't be nearer the real one than the gap without."], "caution": "The crystal's structure or ground state is in some doubt; see the notes after the results.", "structure": {"cell": {"a": 3.939, "b": 7.883, "c": 16.188}, "sites": [["Nd", "2a", 0, 0, 0], ["Bi", "2a", 0, 0, 0.4913], ["Bi", "4e", 0.5, 0.2467, 0.8429], ["O", "2b", 0.5, 0, 0.4193], ["O", "2b", 0.5, 0, 0.9179], ["O", "4d", 0, 0.2439, 0.4186], ["Br", "2a", 0, 0, 0.2465], ["Br", "2a", 0, 0, 0.7454], ["Br", "4e", 0.5, 0.2387, 0.0904]], "relaxed_in": "r²SCAN+rVV10", "starting_structure": "a calculated one, made by putting other elements into a structure from the Materials Project or the Crystallography Open Database and relaxing it with the learned potential PET-OMat"}, "values": {"refractive_index_at_long_wavelengths": 2.33, "electronic_permittivity": 5.45, "refractive_index_at_589_nm": 2.43, "refractive_index_at_589_nm_by_polarisation": {"along a": 2.49, "along b": 2.49, "along c": 2.31}, "birefringence_at_long_wavelengths": 0.16, "birefringence_at_589_nm": 0.18, "abbe_number": 19, "onset_of_direct_absorption_at_1_per_μm_eV": 3.74, "onset_above_band_gap_eV": 0.5, "onset_of_direct_absorption_at_10_per_μm_eV": 4.64, "direct_absorption_at_589_nm_per_μm": 0, "efficiency_of_an_ideal_solar_cell_0.5_μm_thick_by_direct_absorption_percent": 0.8}, "ground_state": {"method": "r²SCAN+rVV10", "program": "Our DFT code, and our DFT code for spin–orbit coupling", "energy_above_hull_meV_per_atom": 0, "magnetic_order_without_4f_moments": "none"}, "notes_on_the_results": {"notes": ["Every transition is moved up by 0.54 eV, which makes the least direct gap 3.29 eV, as in HSE06. The band gap in HSE06 is 3.24 eV, and without phonons nothing is absorbed between the two.", "The transition across r²SCAN+rVV10's least direct gap, at the zone-boundary point k = (0, 0, 1), is weak: its Kane energy 2|p|²/m is 0.02 eV, as a mean over polarisations (0.00 along a, 0.07 along b and 0.00 along c). The first transition at that point whose mean Kane energy is 1 eV or more lies 0.53 eV higher.", "Direct absorption that is under 1 per μm, but can still matter in a thick piece, begins at the least direct gap of 3.29 eV.", "Some polarisation reaches 1 per μm at 3.47 eV, and at 3.79 eV all of them do, a spread of 0.32 eV. By axis, it is first reached at 3.78 eV along a, 3.79 eV along b and 3.47 eV along c.", "Up to 10 eV, the mean ε₂, smoothed by 0.1 eV, has a peak of 11 at 5.9 eV.", "The mean indices, the absorption, its onsets and the efficiency are from n and k averaged over the three principal polarisations, whose permittivities are the eigenvalues of the complex tensor. The electronic permittivity is the mean of those eigenvalues in the static limit, and so needn't be the mean index squared.", "Spin–orbit coupling, which is left out, narrows the least direct gap by an estimated 0.43 eV, and may move the onsets by as much. A solar cell's efficiency could be far from this one. That estimate is from r²SCAN's gaps with and without the coupling, in our DFT code.", "The remaining notes are on the crystal's structure and ground state.", "The crystal's relaxation moved far from the starting structure.", "The earlier builds can't add it with PAW files that hold 4f electrons in the core. The two runs' gaps are 2.27 eV with the coupling and 2.70 eV without it, and the gap that is given adds that change to the ground state's own."]}, "run_times": {"this_property": ["Our DFT code, HSE06 single point with band energies (12 atoms, 32 k-points, bands at 3 k-points): 77 s on 16 vCPUs (Intel Xeon).", "Our DFT code, r²SCAN+rVV10 single point with independent-particle optics (12 atoms, 64 k-points, 108 bands, k·p interpolation between the k-points): 2.1 min on 4 vCPUs (Intel Xeon).", "Our DFT code, r²SCAN+rVV10 single point with independent-particle optics (12 atoms, 64 k-points, 1 k-point for the optics, 28 empty bands): 1.7 min on 4 vCPUs (Intel Xeon).", "Together these used 36 vCPU-minutes."]}}